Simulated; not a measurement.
{"formula": "Sc5GeS4", "space_group": "I4/m", "property": "barrier to an atom's migration", "of": {"atom": "S", "mechanism": "interstitial", "path": "the easiest that leads in all three directions"}, "method": {"name": "r²SCAN in a supercell, on paths from nudged elastic bands in the learned potential PET-MAD", "program": "The DFT code, with UPET 0.3.1 and ASE 3.30 for the paths", "known_error": ""}, "notes": ["The barrier is the least energy, above the lowest form of one isolated interstitial, at which the hops that were found join into one network in three directions. The energy to make the interstitial, its binding to other defects, and zero-point motion are left out.", "The supercell has 80 atoms and repeats every 11.8 Å, with the crystal's lattice held. The interstitial is neutral, since the crystal is a metal.", "The potential's own figures, the hops' lengths and the size corrections come from structures that the learned potential PET-MAD relaxed and DFT didn't. The potential was trained on r²SCAN.", "Each energy has its own size correction, for the strain between the defect and its periodic copies, which the potential finds in a cell of 320 atoms.", "The search follows a limited number of forms and hops, and can miss a lower path.", "Fixed settings of the search for hops, unless a run says otherwise: BFGS relaxes the defect's forms to 0.015 eV/Å or for 150 steps, whichever comes first. Each hop is first relaxed halfway along, in up to 5 of the roomiest ways past the atoms in between. Only hops that may bear on a barrier, and a few more, get a band, by one of those ways. Another way gets one only if its middle lies below that band's top, so a lower way can be missed. A band starts with 5 to 9 images between its ends, and has springs of 1 eV/Å² and the improved tangent. FIRE moves it to 0.3 eV/Å or for 25 steps, and then, with its top image climbing and looser limits for the others, to 0.04 eV/Å or for 80 steps. A band that passes a resting place is split there. A top image that hasn't settled is then moved on its own, by BFGS. A hop is given up if its ends relax to other places, if over 0.12 eV/Å is left on its top image, or if an atom jumps over 2.2 Å between images. In a larger cell BFGS relaxes each form and saddle to 0.01 eV/Å or for 110 steps, with a saddle kept from moving along its unstable mode, or along its band if none is found. It counts as lost there if its fastest atom's distance to one of its 4 nearest neighbours changes by over 0.3 Å. Any band still running 120 minutes into the search is stopped, and so is any relaxation at 180 minutes.", "Fixed settings of the denser bands in PET-MAD: up to 12 hops that still have no saddle, and may decide the easiest path or the barrier that was asked for, get such bands from two starts, and keep the lower. Those have 7 to 35 images between their ends, whatever number the run has set, and springs of 5 eV/Å². FIRE moves them whole for up to 250 steps, and only then do their top images climb, by BFGS. They are given up 220 minutes into the search, and in this potential the search's other two limits on time are 180 minutes longer than usual.", "Fixed settings of DFT's correction of a hop: it takes up to 10 quasi-Newton steps, which start from the potential's force constants and move no atom over 0.2 Å. They end once the next is predicted to change the energy by under 0.02 eV, or 0.06 after the last that is allowed, and that change is added. A saddle whose first forces reach 0.15 eV/Å (rms) is also tested by a step off it, if any step is left."], "caution": "Some of these results are doubtful; see the notes after them.", "values": {"barrier_in_all_three_directions_eV": 0.5, "hops_calculated_in_DFT": [{"between": "form B and form C", "atoms_move_by_Å": [1.39, 0.92], "saddle_above_the_lowest_form_eV": 0.33}, {"between": "form A and form D", "atoms_move_by_Å": [1.56, 1.37], "saddle_above_the_lowest_form_eV": 0.5}, {"between": "form B and form A", "atoms_move_by_Å": [1.9, 1.37], "saddle_above_the_lowest_form_eV": 0.53}, {"between": "form A and form C", "atoms_move_by_Å": [1.31, 1.21], "saddle_above_the_lowest_form_eV": 0.54}], "energy_above_the_lowest_form_eV": {"form B": 0.0, "form D": 0.05, "form A": 0.05}, "neighbours_of_the_atom_that_moves_farthest": {"at_the_limiting_saddle": "3 Sc at 2.38 to 2.44 Å and 1 S at 2.34 Å", "nearest_other_atom_there": "S at 2.87 Å", "nearest_Sc_there_had_they_not_moved": "2.07 to 2.36 Å"}, "size_correction_in_the_barrier_eV": -0.03, "by_the_learned_potential_alone": {"barrier_in_all_three_directions_eV": 0.36, "energies_along_the_limiting_hop_without_size_correction_eV": [0.01, 0.11, 0.33, 0.41, 0.34, 0.26, 0.21], "limiting_hop_bows_by_Å": 0.2}}, "structure": {"cell": {"a": 8.351, "c": 5.269}, "sites": [["Sc", "2a", 0, 0, 0], ["Sc", "8h", 0.2007, 0.4003, 0], ["Ge", "2b", 0, 0, 0.5], ["S", "8h", 0.0998, 0.6986, 0]], "relaxed_in": "r²SCAN", "starting_structure": "a calculated one from the Alexandria database"}, "ground_state": {"method": "r²SCAN", "program": "dft", "energy_above_hull_meV_per_atom": 5, "magnetic_order": "none"}, "notes_on_the_results": {"notes": ["As the potential relaxes it, without DFT, the interstitial can rest in several forms. Form A is a pair of S atoms 2.32 Å apart, in place of one on a site of S. Form B, which is 0.07 eV higher, is at (0.41, 0.34, 0.22), with 1 Ge at 2.22 Å and 4 Sc at 2.39 to 2.53 Å. Form C, which is 0.15 eV higher, is a pair of S atoms 2.33 Å apart, in place of one on a site of S. Form D, which is 0.13 eV higher, is at (0.00, 0.50, 0.25), with 4 Sc at 2.41 Å and 4 S at 2.70 Å.", "The potential's figures are counted from its own lowest form, which it puts 0.09 eV below the one that is lowest in r²SCAN.", "The path also needs 2 other kinds of hop, with lower saddles, which this calculation left to the potential.", "On the potential's interstitial and saddle, r²SCAN found forces of 0.10 eV/Å (rms). Relaxing them in r²SCAN moved atoms by up to 0.17 Å. That took 1 step for the interstitial and 3 steps for the saddle.", "Of 10 candidate hops, the potential has a finished band for 9. The search dropped 1 of the 10 beforehand, for lying over about 5 eV halfway or for sliding to another resting place. With no correction for the cell's size, it has the limiting hop's top at 0.41 eV. The lowest hops that this calculation left to the potential are one from form B to form A, in which 2 atoms move together, by 1.25 and 0.94 Å, with its top at 0.14 eV; one from form B to form A, in which 2 atoms move together, by 1.44 and 0.94 Å, at 0.21 eV; one from form A to form A, in which the interstitial only turns in place, 2 atoms moving by 1.92 and 1.35 Å, at 0.70 eV.", "The easiest path takes 0.50 eV, by a calculation that rests partly on structures which only the potential relaxed.", "In the supercell the potential has 0.41 eV for the saddle that limits its own easiest path, and on the same structures, with no atom moved, a second potential, PET-OMat, has 0.41 eV."]}, "run_times": {"this_property": ["The learned potential PET-MAD, relaxations and nudged elastic bands for an interstitial's hops, then single points of the smaller cell in PET-OMat (81 atoms, at least 9 paths, minima and saddles relaxed again with 321 atoms): 54 min on 16 vCPUs (AMD EPYC).", "The learned potential PET-MAD, finite-difference Hessian to precondition DFT's steps, 7 runs (81 atoms): 55 to 99 s each on 4 vCPUs (AMD EPYC), summing to 8.8 min.", "r²SCAN single point, 18 runs (81 atoms, 36 k-points): 53 s to 2.2 min each on 16 vCPUs (AMD EPYC), summing to 33 min.", "Together these used 24 vCPU-hours."]}}